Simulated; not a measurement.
{"series": "K at charge 0 in amorphous films", "what_changes": "the film", "about": "These values are gathered from the members' own records, and the series may have further members that aren't given here. A pair of members is compared in the methods that have both. The methods disagree on it if two put it in opposite orders, each by more than any stated margin, and it's otherwise too close to tell if one is within that margin. Signs are counted likewise. A percentage is null where the mean size is within the margin. Agreement between methods doesn't show that they're right.", "quantities": [{"quantity": "the barrier to moving 10 Å from the lowest site, in eV", "methods_and_checks": ["Plane-wave PAW DFT, at Γ, as means over one to four periodic amorphous cells. The cells were quenched by a learned potential, or built by bond switching with an assumed chemistry and annealed by one, and then relaxed by DFT. r²SCAN found the structures. The other methods are single points at its lowest sites and its one or two highest tops, and may themselves prefer others. DD-PBE0 is PBE0 with 1/ε∞ of exact exchange. The guest is one added atom, and a charge is the whole cell's. The barriers missed their check, as singly charged ions' barriers in SiO₂ and As₂Se₃ were about a quarter too low, and most other films and charges are unchecked. Cells scatter by about 20%, and barriers over 2.8 eV are usually too high, as lower chains are missed."], "members": [{"member": "amorphous CaMgSi₂O₆", "note": "Some have doubts on their state or path.", "r²SCAN": 2.11, "r²SCAN+rVV10": 2.12, "PBEsol": 1.93, "HSE06": 2.06, "DD-PBE0": 2.04}, {"member": "amorphous TeO₂", "note": "Some have doubts on their state or path.", "r²SCAN": 1.89, "r²SCAN+rVV10": 1.88, "PBEsol": 1.69, "HSE06": 1.9, "DD-PBE0": 1.89}, {"member": "hydrogenated amorphous carbon (a-C:H) with 36% H", "note": "Some have doubts on their state or path.", "r²SCAN": 1.54, "r²SCAN+rVV10": 1.55, "PBEsol": 1.39, "DD-PBE0": 1.48}, {"member": "hydrogenated amorphous silicon carbonitride (SiCN:H) with 21% H", "note": "Some have doubts on their state or path.", "r²SCAN+rVV10": 2.8, "PBEsol": 2.53, "HSE06": 2.73, "DD-PBE0": 2.73}, {"member": "hydrogenated amorphous silicon nitride (SiN:H) with 20% H", "note": "Some have doubts on their state or path.", "r²SCAN+rVV10": 2.41, "PBEsol": 2.21, "HSE06": 2.32, "DD-PBE0": 2.31}, {"member": "porous organosilicate glass (SiCOH) with two methyl groups to three Si", "note": "r²SCAN's cells give 0.30, 0.35 and 0.33. Some have doubts on their state or path.", "PBEsol": 0.29, "HSE06": 0.32}]}]}